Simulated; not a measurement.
{"formula": "Zn8TeSe7", "space_group": "F-43m", "property": "point defect", "of": {"defect": "Te vacancy"}, "method": {"name": "DD-RSH-CAM supercell at one k-point, with the atoms relaxed from where r²SCAN left them after a search in PBEsol, and corrected for its size, with r²SCAN's changes of energy in a larger supercell of 128 atoms", "program": "VASP 6.6.1, with our DFT code for the band gap and the permittivities, and pydefect 0.10.1 for the correction", "known_error": "Seven anion vacancies' levels were 0.2 eV from measured ones on average; those tests had no larger supercell and no relaxation in the hybrid."}, "notes": ["Charges from +2 to 0 were calculated, in a supercell of 64 atoms whose images lie 11.4 Å apart. There, at one mean-value k-point, away from Γ, VASP relaxed seven defect structures with PBEsol, and then, with r²SCAN, the best at each charge that the defect held. A relaxation stops, often at its first step in the second functional, once it is predicted to gain under 4 meV more in the first or 8 meV in the second, and that gain is counted. One that runs out of steps may have up to 50 meV left. The size correction (after Kumagai and Oba) uses a static permittivity of 9.7.", "The remaining notes are on the crystal's structure and ground state.", "The gap in r²SCAN is typically 20 to 30% too narrow, by our tests.", "With spin–orbit coupling a gap in r²SCAN is usually too narrow, so it needn't be nearer the real one than the gap without."], "caution": "Some of these results are doubtful; see the notes after them.", "values": {"stable_charges": null, "transition_levels": null}, "structure": {"cell": {"a": 11.449}, "sites": [["Zn", "16e", 0.1299, 0.1299, 0.1299], ["Zn", "16e", 0.6247, 0.6247, 0.6247], ["Te", "4a", 0, 0, 0], ["Se", "4b", 0.5, 0.5, 0.5], ["Se", "24g", 0.5005, 0.25, 0.25]], "relaxed_in": "r²SCAN", "starting_structure": "an ordered model of a disordered alloy, made by putting other elements into a structure from the Materials Project or the Crystallography Open Database and relaxing it with the learned potential PET-OMat"}, "ground_state": {"method": "r²SCAN", "program": "our DFT code", "energy_above_hull_meV_per_atom": 13, "magnetic_order": "none"}, "notes_on_the_results": {"notes": ["VASP then relaxed the perfect cell and two of the defect's structures in DD-RSH-CAM, on the same lattice. The perfect cell's atoms moved by up to 0.05 Å, which gained 0.17 eV, and the defect's structures were given the same moves beforehand. The valence-band top is the perfect cell's highest level, moved by r²SCAN's step from its k-point to the true top. The gap of 2.52 eV is DD-RSH-CAM's by our DFT code on r²SCAN's structure, less the 0.18 eV by which relaxing narrowed it at the cell's k-point. These values leave out spin–orbit coupling, which narrows the ground state's gap by 0.16 eV. DD-RSH-CAM's share of exact exchange falls from 100% at short range to 15% at long range, which is the inverse of the crystal's electronic permittivity, and is half way between at 0.4 Å.", "With r²SCAN, VASP also relaxed the states that are stable or nearly so in a larger supercell, of 128 atoms whose images lie 16.2 Å apart, and corrected them likewise. That changed their energies by +0.03 eV at +2 and +0.02 eV at 0. DD-RSH-CAM wasn't run in that cell, and its energies at those charges are given the same changes.", "Its levels in DD-RSH-CAM aren't settled, since the perfect crystal itself gains 0.42 eV in that hybrid, on r²SCAN's lattice, by the distortion that the defect sets off.", "Counting from the valence-band top, the study from r²SCAN's energies, in HSE06's gap of 2.1 eV, has (+2/0) at 1.13 eV. That puts (+2/0) 0.99 eV below HSE06's conduction-band bottom.", "These further numbers aren't settled. By DD-RSH-CAM's own states, at +2 and 0, (+2/0) lies 1.16 eV above the valence-band top."]}, "run_times": {"this_property": ["Our DFT code, r²SCAN DFPT permittivity and Born charges with their ground state (16 atoms, 4×4×4 k-mesh, 4×4×4 k-mesh for the density and further k-points of its own for the field's response): 33 s on 16 vCPUs (AMD EPYC).", "Our DFT code, RPA@r²SCAN dielectric matrix at one q-point with its ground state (16 atoms, 1 k-point, 1,565 empty bands, 150 eV screening cutoff): 30 s on 16 vCPUs (AMD EPYC).", "Our DFT code, DD-RSH-CAM single point (16 atoms, 3×3×3 k-mesh): 50 s on 16 vCPUs (AMD EPYC).", "Our DFT code, DD-RSH-CAM's screened stand-in single point with band energies (16 atoms, 3×3×3 k-mesh, bands at 1 k-point): 68 s on 16 vCPUs (AMD EPYC).", "Our DFT code, r²SCAN single point (16 atoms, 3×3×3 k-mesh): 9 s on 4 vCPUs (Intel Xeon 6975P-C).", "Our DFT code, HSE06 single point with band energies (16 atoms, 3×3×3 k-mesh, bands at 1 k-point): 46 s on 16 vCPUs (AMD EPYC).", "Our DFT code, r²SCAN single point with band energies (16 atoms, 4×4×4 k-mesh, bands at 4 k-points): 11 s on 4 vCPUs (AMD EPYC).", "Our DFT code, r²SCAN DFPT Γ-point phonons, permittivity and Born charges with their ground state (16 atoms, 4×4×4 k-mesh, 4×4×4 k-mesh for the density and further k-points of its own for the field's response): 81 s on 16 vCPUs (AMD EPYC).", "pydefect, finite-size charge corrections, 7 runs: 2 to 4 s each on 4 vCPUs, summing to 20 s.", "Its runs, timed or not, include those on the perfect crystal, and the semilocal search for the defect's structures."]}}